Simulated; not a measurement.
{"formula": "La3Y2Sb3", "space_group": "P6_3/mcm", "property": "Bader charges", "method": {"name": "r²SCAN+rVV10, with Bader's analysis of the density", "program": "our DFT code", "known_error": "In our tests on over 100 crystals, our DFT code's and VASP's mean charges of an element differed by 0.01 e in the median, and by about 0.3 e at most, in perchlorates, where our DFT code's match a calculation with all the electrons."}, "notes": ["A Bader charge is not an oxidation state: in a salt it's usually smaller, and in an alloy it also counts how the atoms share the space.", "Our own script averages the atoms' charges, and gives any maximum of the density on a bond between two like atoms of a non-metal or metalloid to those atoms.", "Electrons between the atoms, as in an electride, count as an atom's unless the density has a maximum there.", "The values leave out spin–orbit coupling."], "caution": "The crystal's structure or ground state is in some doubt; see the notes after the results.", "values": {"mean_charges_e": {"La": 1.11, "Y": 1.3, "Sb": -1.89}, "mean_basin_volumes_Å3": {"La": 28.0, "Y": 19.3, "Sb": 39.6}, "electrons_outside_the_atoms_per_formula_unit": 0.28}, "structure": {"cell": {"a": 9.301, "c": 6.542}, "sites": [["La", "6g", 0.2507, 0, 0.25], ["Y", "4d", "1/3", "2/3", 0], ["Sb", "6g", 0.6068, 0, 0.25]], "relaxed_in": "r²SCAN+rVV10", "starting_structure": "a calculated one from the Alexandria database"}, "ground_state": {"method": "r²SCAN+rVV10", "program": "our DFT code", "energy_above_hull_meV_per_atom": 33, "magnetic_order": "antiferromagnetic", "kind_of_order_is_decided_in_this_method": false}, "notes_on_the_results": {"notes": ["The density has maxima away from the nuclei, whose 0.28 electrons per formula unit belong to no atom.", "The remaining notes are on the crystal's structure and ground state.", "The magnetic order is undecided, since the lowest states are too close to rank with confidence. DFT often gives a metal weak moments that the real one lacks, so this one's may not be real."]}, "run_times": {"this_property": ["Our DFT code, r²SCAN+rVV10 single point with Bader charges (32 atoms, 144 k-points, spin-polarised): 8.5 min on 16 vCPUs (AMD EPYC)."]}}